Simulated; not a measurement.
{"formula": "SrTiO3", "space_group": "Imma", "property": "vacancy", "of": {"defect": "O vacancy", "site": ["O", "8g", 0.25, 0.5115, 0.25], "charge": 0}, "method": {"name": "r²SCAN supercell, relaxed in a fixed cell", "program": "dft", "known_error": "In 25 pure metals the vacancy's energy was 0.3 eV from the measured one on average and up to 1.1 eV off, and O's in twelve oxides 0.8 eV and up to 1.9; no alloy or metallic compound was checked, and of magnetic compounds only two oxides, whose O vacancies were 0.3 and 0.9 eV too high."}, "notes": ["It is in a supercell of 80 atoms that repeats every 11.0 Å.", "In the compound the chemical potential of O is at most its element's, and wherever it is lower, the vacancy costs less by as much.", "This functional tends to spread electrons that may really be localised, with a distortion and a deep level, and no starting structure was made to localise a single one.", "Only the neutral defect was calculated, though in a crystal with a gap a charged one may cost less.", "An element's sites are numbered in the order in which the structure lists them.", "The remaining notes are on the crystal's structure and ground state.", "The gap in r²SCAN is typically 20 to 30% too narrow, by our tests."], "caution": "Some of these results are doubtful; see the notes after them.", "structure": {"cell": {"a": 5.522, "b": 7.805, "c": 5.53}, "sites": [["Sr", "4e", 0, 0.25, 0.5003], ["Ti", "4a", 0, 0, 0], ["O", "4e", 0, 0.25, 0.0228], ["O", "8g", 0.25, 0.5115, 0.25]], "relaxed_in": "r²SCAN", "starting_structure": "a calculated one from the Open Quantum Materials Database"}, "values": {"formation_energy_with_its_atom_put_in_its_element_eV": 5.06, "the_same_with_no_atom_moved_eV": 6.48, "element_as": "O₂ molecules", "change_of_net_moment_muB": 0.0}, "ground_state": {"method": "r²SCAN", "program": "dft", "energy_above_hull_meV_per_atom": 0, "magnetic_order": "none"}, "notes_on_the_results": {"notes": ["Of the sites that DFT relaxed, the cheapest is O2.", "Relaxing moves the nearest atoms: 2 Ti by 0.16 Å outwards.", "The crystal's gap in r²SCAN is 2.31 eV, and the vacancy leaves 2.0 electrons in the conduction band or near it. Electrons or holes crowd the band of so small a cell, and an estimate of that, 0.35 eV, has been taken off the energy. Even so, the vacancy's energy can lie 0.5 eV from a lone one's.", "A learned potential (PET-OMat) gave DFT its first guesses, and found no other low minimum by pushing the atoms around this vacancy. Also relaxed: O1, at the same energy (its largest move is O's 0.23 Å and its highest filled level lies about 2.5 eV above the valence band).", "The remaining notes are on the crystal's structure and ground state.", "The crystal's relaxation began in space group Pnma with 20 atoms in the primitive cell, and ended within 0.03 Å of the higher symmetry of space group Imma."]}, "run_times": {"this_property": ["The learned potential PET-OMat, relaxations of a supercell with a vacancy (79 atoms, 2 defect positions): 85 s on 16 vCPUs (AMD EPYC).", "r²SCAN relaxation in a fixed cell, 3 runs (8 k-points): from 27 s (80 atoms, 6 steps) to 34 s (79 atoms, 6 steps) on 16 vCPUs (AMD EPYC), summing to 95 s.", "r²SCAN single point, 7 runs (79 atoms): from 18 s (8 k-points) to 40 s (8 k-points, spin-polarised) on 16 vCPUs (AMD EPYC), summing to 3.5 min.", "r²SCAN single point, 3 runs: from 5 s (10 atoms, 64 k-points) to 48 s (79 atoms, 8 k-points) on 4 vCPUs (AMD EPYC), summing to 59 s.", "Together these used 1.8 vCPU-hours.", "Its runs, timed or not, include those on the perfect crystal, but not any shared ones behind its element's energy."]}}